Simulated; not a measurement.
{"formula": "Cr2C", "space_group": "P-3m1", "property": "magnetic ground state among collinear orders", "method": {"name": "r²SCAN", "program": "dft", "known_error": "On metals of V to Ni other than oxides and halides in our tests, it told rightly whether a magnet has a net moment or is an antiferromagnet in 82 of 96, made strong magnets' net moments 14% too large on average, and gave moments to 13 of 22 that have no magnetic order. Its competing phases and elements may have used any of our builds. Put on one zero, their energies agreed within 0.13 meV per atom in nine of ten, but about one magnetic run in fifty ended in another state."}, "notes": ["The moments are spins alone, and a site's is that within a sphere whose radius is about 0.4 of its atom's shortest bond.", "r²SCAN puts the magnetic metals Cr, Fe and Co too low in energy beside many of their compounds, so one that has been made can seem unstable, most of all where that element is among its competing phases.", "Plain r²SCAN's moments in the antiferromagnetic metals that we tested were about right where the measured ones are large, but 1 to 2 μB too high where those are about 2 μB or less. Plain r²SCAN also gives moments, small or large, to many metals that have no magnetic order."], "caution": "Some of these results are doubtful; see the notes after them.", "values": {"magnetic_order": "antiferromagnetic", "kind_of_order_is_decided_in_this_method": true, "net_moment_μB_per_formula_unit": 0.0, "site_moments_μB": {"Cr": [1.29, -1.29], "C": [0.1, -0.1]}, "list_of_orders": [{"order": "the ground state's order (spins opposed in 2/3 of the Cr–Cr pairs at 2.70 Å and 2/3 at 2.74 Å)", "energy_meV_per_magnetic_atom": -79}, {"order": "spins opposed in all of the Cr–Cr pairs at 2.70 Å and all at 2.74 Å", "energy_meV_per_magnetic_atom": -67}, {"order": "spins opposed in 2/3 of the Cr–Cr pairs at 2.70 Å and 1/3 at 2.74 Å", "energy_meV_per_magnetic_atom": -63}, {"order": "spins opposed in all of the Cr–Cr pairs at 2.70 Å and none at 2.74 Å", "energy_meV_per_magnetic_atom": -42}, {"order": "no moments", "energy_meV_per_magnetic_atom": 0}]}, "structure": {"cell": {"a": 2.838, "c": 4.346}, "sites": [["Cr", "2d", "1/3", "2/3", 0.2531], ["C", "1a", 0, 0, 0]], "relaxed_in": "r²SCAN", "starting_structure": "a calculated one from the Materials Project"}, "ground_state": {"method": "r²SCAN", "program": "dft", "energy_above_hull_meV_per_atom": 82}, "notes_on_the_results": {"notes": ["By their coarse meshes of k-points, the list's energies can be several meV off.", "Another structure of this formula, one built by analogy with a form of V₂C, in space group Pbcn, lies 76 meV per atom below the crystal.", "Spins are opposed in 2/3 of the Cr–Cr pairs at 2.70 Å and in 2/3 at 2.74 Å. The spins form alternating (110) layers, 1.4 Å apart.", "This is the lowest state found from 23 collinear starts. The list's distances and energies, per Cr, are from rougher runs with fewer k-points, on one structure close to the final one. With the two compared states relaxed and with the full k-points, this state lies 56 meV per Cr below the state without moments. The list leaves out further states, from −20 up.", "In its magnetic order, a distortion strains the crystal by up to 2.1% and shifts atoms by up to 0.02 Å, which is averaged out in the structure that is given."]}}